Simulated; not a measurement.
{"formula": "Na2Se", "space_group": "Fm-3m", "property": "point defect", "of": {"defect": "Na vacancy"}, "method": {"name": "r²SCAN+rVV10 supercell at one k-point, searched from several starting structures in PBEsol, corrected for its size, and set against HSE06's band edges", "program": "VASP 6.6.1, with our DFT code for the band edges and the permittivity, and pydefect 0.10.1 for the correction", "known_error": "This sort of defect wasn't checked systematically, but donors' levels deeper than 0.1 eV were 0.4 eV from measured ones on average, and anion vacancies' 0.6 eV, and localised holes were up to 0.8 eV too deep; formation energies were 0.5 eV off for Schottky and Frenkel pairs, nearly all in halides, and a like calculation of neutral oxygen vacancies was 0.8 eV off."}, "notes": ["Charges from +1 to −1 were calculated, in a supercell of 48 atoms whose images lie 11.7 Å apart. There, at one mean-value k-point, away from Γ, VASP relaxed six defect structures with PBEsol, and then, with r²SCAN+rVV10, the best at each charge that the defect held. A relaxation stops, often at its first step in the second functional, once it is predicted to gain under 4 meV more in the first or 8 meV in the second, and that gain is counted. One that runs out of steps may have up to 50 meV left. The size correction (after Kumagai and Oba) uses a static permittivity of 6.3.", "The remaining notes are on the crystal's structure and ground state.", "The gap in r²SCAN+rVV10 is typically 20 to 30% too narrow, by our tests."], "caution": "Some of these results are doubtful; see the notes after them.", "structure": {"cell": {"a": 6.751}, "sites": [["Na", "8c", 0.25, 0.25, 0.25], ["Se", "4a", 0, 0, 0]], "relaxed_in": "r²SCAN+rVV10", "starting_structure": "a measured one from the Crystallography Open Database"}, "values": {"host_band_gap_eV": 3.04, "stable_charges": [0, -1], "further_charges_may_be_stable": true, "transition_levels": [{"charges": "0/-1", "above_valence_band_eV": 1.14, "below_conduction_band_eV": 1.91, "kind": "hole localised at the defect"}], "formation_energy_with_fermi_level_at_valence_band_top_eV": {"0": 1.03, "-1": 2.17}, "formation_energy_with_fermi_level_in_mid_gap_eV": 0.64, "growth_for_these_energies": {"favours_the_defect": "most", "chemical_potentials_from_elements_at_0_K_eV": {"Na": -1.78}, "in_equilibrium_with": ["solid Na₂Se₂ from the Materials Project"]}, "opposite_growth": {"chemical_potentials_from_elements_at_0_K_eV": {"Na": 0.0}, "in_equilibrium_with": ["elemental Na"], "adds_to_formation_energy_eV": 1.78}, "unpaired_electrons": {"0": 1, "-1": 0}, "capture_of_a_carrier": {"charge_before": 0, "captures": "electron", "zero_phonon_line_eV": 1.91, "relaxation_energy_eV": 0.54, "mean_phonon_energy_meV": 23, "huang_rhys_factor": 23.2, "classical_barrier_to_nonradiative_capture_eV": 0.86, "emission_peak_if_radiative_eV": 1.37, "emission_width_at_300_K_eV": 0.41}}, "ground_state": {"method": "r²SCAN+rVV10", "program": "our DFT code", "energy_above_hull_meV_per_atom": 0, "magnetic_order": "none"}, "notes_on_the_results": {"notes": ["Aligned by the mean electrostatic potential, HSE06's valence-band top lies 0.33 eV below r²SCAN+rVV10's, and its conduction-band bottom 0.06 eV above r²SCAN+rVV10's, whose gap is 2.65 eV with the supercell's settings. Unless it is said below, a deep level stays put while those edges move, so its depth changes by that edge's shift.", "At the level (0/−1) the hole is localised on a single Se (one with 7 Na neighbours). Its energy is taken from the orbital that it empties, in the distorted cell with that orbital filled, since r²SCAN would spread it out, and moves with the valence-band top from r²SCAN to HSE06. It isn't known whether the defect can turn positive, since no starting structure put a second hole into the first one's distortion.", "At a charge of −1, its 4 nearest Se (at first 2.92 Å away) move about 0.2 Å outwards, and its 6 nearest Na (at first 3.38 Å away) move about 0.25 Å inwards. At a charge of 0 the defect has the localised hole. 80% of its orbital is on one Se. The Se's 7 bonds to Na, of 2.86 Å, lengthen by between 0.13 and 0.22 Å.", "At a charge of 0 the defect can capture an electron from the conduction-band bottom, which frees 1.91 eV. The atoms then move, by 2.6 amu^½ Å in mass-weighted distance, and give 0.54 eV to phonons, so the emission peaks at 1.37 eV. Of that relaxation, 0.22 eV is the correction for the cell's size, mostly for the ions' polarisation beyond it. The motion and its forces are only those within the cell. By the forces that set off that motion, the phonons' mean energy is 23 meV, and so the Huang–Rhys factor is 23. That makes the band 0.27 eV wide at half its height in the cold, and 0.41 eV at 300 K. The two states' parabolas cross 0.86 eV up, which is the classical barrier to capture without light. Any error in HSE06's gap passes into these energies. Stiff modes rule the phonons' mean energy, so the Huang–Rhys factor is a lower bound. In our tests in GaN, this method's emission peaks were 0.15 to 0.9 eV too low.", "By this method a hole also traps itself in the perfect crystal, by 0.22 eV, so no more than the rest of its depth binds it to the defect.", "With the Fermi level less than 0.88 eV below the conduction-band bottom its energy is below zero, so it would form until it had pushed the Fermi level back.", "HSE06 often makes so wide a gap too narrow, by a few tenths of an eV or, in the widest, by over 2 eV, so levels may lie further from one edge or both than is given, and one just inside the true gap may be missed. The edges' error also passes into the formation energies of charged states, and of those with a shallow or localised carrier.", "The remaining notes are on the crystal's structure and ground state.", "Learned potentials relaxed some other structures of this formula and put them higher, and DFT didn't calculate them, so one may still be lower."]}, "run_times": {"this_property": ["Our DFT code, r²SCAN single point, 2 runs (3 atoms): 4 s (5×5×5 k-mesh) and 5 s (8×8×8 k-mesh) on 4 vCPUs (AMD EPYC).", "Our DFT code, r²SCAN single point with band energies, 2 runs (3 atoms, 5×5×5 k-mesh): 5 s (bands at 9 k-points) and 6 s (bands at 47 k-points) on 4 vCPUs (AMD EPYC).", "Our DFT code, HSE06 single point with band energies (3 atoms, 5×5×5 k-mesh, bands at 1 k-point): 8 s on 16 vCPUs (AMD EPYC).", "Our DFT code, r²SCAN single point with band energies (3 atoms, 6×6×6 k-mesh, bands at 4 k-points): 6 s on 4 vCPUs (AMD EPYC).", "Our DFT code, r²SCAN DFPT Γ-point phonons, permittivity and Born charges with their ground state (3 atoms, 6×6×6 k-mesh, further k-points of its own for the field's response): 21 s on 4 vCPUs (AMD EPYC).", "pydefect, finite-size charge corrections, 8 runs: 2 s each on 4 vCPUs, summing to 16 s.", "Its runs, timed or not, include those on the perfect crystal, and any on an element, but not those behind its hull of competing phases."]}}